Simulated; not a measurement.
{"formula": "TlNdSe2", "space_group": "R-3m", "property": "band gap", "method": {"name": "HSE06, without phonons or spin–orbit coupling, but for the values that name the coupling", "program": "our DFT code", "known_error": "In our tests on six semiconductors with 4f electrons in the core, HSE06's gap was narrower than the measured one, mostly an edge of absorption, by 0.35 eV on average and by up to 0.6."}, "notes": ["Real 4f levels can lie within the gap, and absorb light below it.", "Coordinates of k are in the reciprocal axes of the conventional cell.", "The remaining notes are on the crystal's structure and ground state.", "Nd is calculated as trivalent, with its 4f electrons held in the core, so their moment and levels are left out. Its PAW file is pslibrary's, regenerated with an added f projector that was set by agreement with VASP.", "The ground state's values with spin–orbit coupling are our DFT code's without it, plus the changes that VASP finds in r²SCAN, since our DFT code can't add it with our PAW files that hold 4f electrons in the core."], "structure": {"cell": {"a": 4.277, "c": 23}, "sites": [["Tl", "3a", 0, 0, 0], ["Nd", "3b", 0, 0, 0.5], ["Se", "6c", 0, 0, 0.2379]], "relaxed_in": "r²SCAN+rVV10", "starting_structure": "a calculated one from the Materials Project"}, "values": {"band_gap_eV": 1.65, "gap_type": "indirect", "valence_top_at": "zone-boundary point k = (0, 0, 1.5)", "conduction_bottom_at": "zone-boundary point k = (0, 0.5, 1)", "least_direct_gap_eV": 2.44, "least_direct_gap_at": "zone-boundary point k = (0, 0, 1.5)", "band_gap_with_spin_orbit_eV": 1.61, "least_direct_gap_with_spin_orbit_eV": 2.28}, "ground_state": {"method": "r²SCAN+rVV10", "program": "our DFT code", "energy_above_hull_meV_per_atom": 0, "band_gap_eV": 1.34, "band_gap_with_spin_orbit_eV": 1.3, "magnetic_order_without_4f_moments": "none"}, "notes_on_the_results": {"notes": ["The gap with spin–orbit coupling is HSE06's, less the 0.04 eV that the coupling takes from the gap in VASP's r²SCAN on this structure. That is only an estimate. The least direct gap with it is estimated in the same way. The coupling can't be added in our DFT code, since our PAW files with 4f electrons in the core are only scalar-relativistic."]}, "run_times": {"this_property": ["Our DFT code, HSE06 single point with band energies (4 atoms, 196 k-points, bands at 3 k-points): 61 s on 16 vCPUs (AMD EPYC)."]}}